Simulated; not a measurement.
{"formula": "In3Te3I", "space_group": "Pnma", "property": "orbital make-up of the electronic states", "method": {"name": "r²SCAN+rVV10, with Löwdin's projections of the states", "program": "our DFT code", "known_error": "In our tests on 61 crystals, our DFT code and VASP agreed within 0.05 eV on a centre and 1 point on a share nine times in ten, but another choice of orbitals often changes a share by 10 to 60% of itself, and typically moves a centre by 0.1 eV, or by 0.3 for an early metal's d and 0.7 for a metal's p."}, "notes": ["Our DFT code projects the states on free atoms' orbitals, made orthogonal by Löwdin's method, and our own script averages over energy, so counts and shares are approximate.", "A shell's centre is the mean energy of the middle 80% of its filled states, over all its element's atoms, and its marks are the means around their 10% and 90% points. Its count includes its share of the bonds, so a formally empty shell has one too.", "Energies are from the valence-band top, and states are counted down to −17 eV. A shell may have gaps between its marks, so its centre is a mean and needn't be a level. Weight in a distant band can pull a mark far out, and the centre too.", "The shares of the highest filled and the lowest empty state are means over any states that are degenerate with them. Those within 0.3 eV can differ, since a flatter band nearby can outweigh that state.", "The rest of the states lies in shells that aren't named, such as most elements' outer s, or in no orbital, as between the atoms.", "These states are calculated without spin–orbit coupling, which would split I 5p, In 5p and Te 5p.", "The remaining notes are on the crystal's structure and ground state.", "The gap in r²SCAN+rVV10 is typically 20 to 30% too narrow, by our tests.", "With spin–orbit coupling a gap in r²SCAN+rVV10 is usually too narrow, so it needn't be nearer the real one than the gap without."], "caution": "The crystal's structure or ground state is in some doubt; see the notes after the results.", "values": {"filled_shells": {"In 5s": {"electrons_per_atom": 1.2, "centre_eV": -5.3, "lower_mark_eV": -9.7, "upper_mark_eV": -2.4}, "In 5p": {"electrons_per_atom": 1.8, "centre_eV": null, "lower_mark_eV": null, "upper_mark_eV": -0.8}, "Te 5s": {"electrons_per_atom": 1.7, "centre_eV": -10.55, "lower_mark_eV": -11.5, "upper_mark_eV": -6.4}, "Te 5p": {"electrons_per_atom": 4.2, "centre_eV": -2.09, "lower_mark_eV": -4.8, "upper_mark_eV": -0.7}, "I 5p": {"electrons_per_atom": 5.3, "centre_eV": -1.58, "lower_mark_eV": -3.5, "upper_mark_eV": -0.5}}, "shares_within_0.3_eV_of_the_valence_band_top_percent": {"Te 5p": 58, "In 5p": 21, "I 5p": 13, "In 5s": 5, "Te 5s": 2, "the rest": 2}, "shares_within_0.3_eV_of_the_conduction_band_bottom_percent": {"In 5s": 43, "Te 5p": 36, "In 5p": 9, "Te 5s": 6, "I 5p": 1, "the rest": 5}, "shares_of_the_highest_filled_state_percent": {"Te 5p": 62, "In 5p": 21, "I 5p": 10, "In 5s": 4, "Te 5s": 2, "the rest": 2}, "shares_of_the_lowest_empty_state_percent": {"In 5s": 45, "Te 5p": 32, "In 5p": 9, "Te 5s": 8, "I 5p": 1, "the rest": 5}}, "structure": {"cell": {"a": 11.728, "b": 4.323, "c": 20.118}, "sites": [["In", "4c", 0.0554, 0.25, 0.1055], ["In", "4c", 0.1528, 0.25, 0.6326], ["In", "4c", 0.1793, 0.25, 0.9872], ["Te", "4c", 0.0891, 0.25, 0.8565], ["Te", "4c", 0.1598, 0.25, 0.4929], ["Te", "4c", 0.2404, 0.25, 0.1983], ["I", "4c", 0.4303, 0.25, 0.8273]], "relaxed_in": "r²SCAN+rVV10", "starting_structure": "a measured one from the Crystallography Open Database"}, "ground_state": {"method": "r²SCAN+rVV10", "program": "our DFT code", "energy_above_hull_meV_per_atom": 0, "magnetic_order": "none"}, "notes_on_the_results": {"notes": ["Part of In 5p lies far down, among the s bands, which pull its lower mark down to −10.9 eV, and can pull its centre too, which comes out at −3.66 eV, so neither is given as a value.", "The remaining notes are on the crystal's structure and ground state.", "The ground state's band edges weren't searched for again with spin–orbit coupling, so its gap with that may be too wide."]}, "run_times": {"this_property": ["Our DFT code, r²SCAN+rVV10 single point with density of states (28 atoms, 54 k-points, 195-point k-mesh for the density of states): 2.7 min on 16 vCPUs (AMD EPYC)."]}}